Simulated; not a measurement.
{"formula": "Rb3YF6", "space_group": "I4/mmm", "property": "refractive index and optical absorption", "method": {"name": "r²SCAN by independent particles, moved to HSE06's gap, without excitons, local fields, phonons or spin–orbit coupling", "program": "dft", "known_error": "In our tests on 54 crystals with direct gaps over 1.2 eV, it missed the refractive index measured below the gap by 3% on average, while Abbe numbers were about a quarter too high, and absorption near the edge was often only half the measured."}, "notes": ["The onsets rest on HSE06's gap, which is too narrow in such halides, and leave out excitons, which lower a real edge and so take back part of that error. In our tests on five, that gap lay from 1.5 eV under the measured edge of absorption to 0.3 above it.", "The remaining notes are on the crystal's structure and ground state.", "A real form can lie above another if it is made at high pressure or temperature. DFT can also misrank two forms, as r²SCAN puts rutile above anatase, and hcp Co above bcc.", "The gap of a halide in r²SCAN is typically 25 to 35% too narrow, by our tests."], "structure": {"cell": {"a": 6.993, "c": 9.604}, "sites": [["Rb", "2a", 0, 0, 0], ["Rb", "4d", 0, 0.5, 0.25], ["Y", "2b", 0, 0, 0.5], ["F", "4e", 0, 0, 0.2707], ["F", "8j", 0.1927, 0.5, 0]], "relaxed_in": "r²SCAN", "starting_structure": "a calculated one from the Materials Project"}, "values": {"refractive_index_at_long_wavelengths": 1.38, "electronic_permittivity": 1.9, "refractive_index_at_589_nm": 1.39, "refractive_index_at_589_nm_by_polarisation": {"across c": 1.38, "along c": 1.39}, "birefringence_at_long_wavelengths": 0.005, "birefringence_at_589_nm": 0.005, "abbe_number": 89, "onset_of_direct_absorption_at_1_per_μm_eV": 7.52, "onset_above_band_gap_eV": 0.52, "onset_of_direct_absorption_at_10_per_μm_eV": 8.96, "direct_absorption_at_589_nm_per_μm": 0, "efficiency_of_an_ideal_solar_cell_0.5_μm_thick_by_direct_absorption_percent": 0.0}, "ground_state": {"method": "r²SCAN", "program": "dft", "energy_above_hull_meV_per_atom": 113, "magnetic_order": "none"}, "notes_on_the_results": {"notes": ["Every transition is moved up by 1.25 eV, which makes the least direct gap 7.01 eV, as in HSE06. That is also its band gap, to within 0.02 eV.", "The transition across r²SCAN's least direct gap, at Γ, is weak: its Kane energy 2|p|²/m is 0.46 eV, as a mean over polarisations (0.69 across c and 0.00 along c). That is summed over the 2 transitions within about 0.03 eV of the lowest. The first transition at that point whose mean Kane energy is 1 eV or more lies 0.54 eV higher.", "Direct absorption that is under 1 per μm, but can still matter in a thick piece, begins at the least direct gap of 7.01 eV.", "Some polarisation reaches 1 per μm at 7.22 eV, and at 7.56 eV all of them do, a spread of 0.34 eV. By axis, it is first reached at 7.22 eV across c and 7.56 eV along c.", "Up to 14 eV, the mean ε₂, smoothed by 0.1 eV, has a peak of 2.3 at 11.4 eV.", "The remaining notes are on the crystal's structure and ground state.", "Another structure of this formula, one built by analogy with a form of K₃YF₆, in space group P2_1/c, lies 103 meV per atom below the crystal."]}, "run_times": {"this_property": ["HSE06 single point with band energies (10 atoms, 3×3×3 k-mesh, bands at 5 k-points): 18 s on 16 vCPUs (Intel Xeon).", "r²SCAN single point with independent-particle optics (10 atoms, 75 k-points, 93 bands, k·p interpolation between the k-points): 31 s on 4 vCPUs (AMD EPYC).", "r²SCAN single point with independent-particle optics (10 atoms, 75 k-points, 1 k-point for the optics, 34 empty bands): 10 s on 4 vCPUs (AMD EPYC).", "Together these used 7.5 vCPU-minutes."]}}